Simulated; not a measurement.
{"formula": "CrS2", "space_group": "P6_3/mmc", "property": "electronic permittivity and Born charges", "method": {"name": "HSE06 perturbation theory, with the ions held, on the structure from r²SCAN+rVV10, in its magnetic order and averaged over that order's domains", "program": "dft", "known_error": "In our tests of HSE06 on 15 magnetic insulators, beside four in which it gave no value or didn't finish, the electronic permittivity was typically 6% from the measured one, and no crystal's mean error was much over 10%, except in two compounds of Eu, whose values were 20 and 51% too high, but no tested crystal was made of layers or chains."}, "notes": ["The indices and the reflectance, at normal incidence, hold well below the gap and above the vibrations, and the polarisability is by Clausius and Mossotti's relation. A single permittivity is a mean over directions, and the single index and the reflectance follow from the mean electronic permittivity. The principal indices are listed lowest first, and the birefringence is their spread.", "Tensors have x along a and y in the plane of a and b, and a Born tensor is that of the atom at its site's listed position, with a row for each direction of the field.", "The structure's stability wasn't tested in HSE06.", "The remaining notes are on the crystal's structure and ground state.", "Without a U, the gap in r²SCAN+rVV10 of a compound with moments on an open d shell can be several times too narrow.", "r²SCAN+rVV10 can choose the wrong magnetic order, or give one to a crystal that really has none."], "caution": "Some of these results are doubtful; see the notes after them.", "structure": {"cell": {"a": 3.113, "c": 12.157}, "sites": [["Cr", "2b", 0, 0, 0.25], ["S", "4f", "1/3", "2/3", 0.1305]], "relaxed_in": "r²SCAN+rVV10", "starting_structure": "a calculated one from the Alexandria database"}, "values": {"electronic_permittivity": 19.6, "refractive_index": 4.43, "principal_refractive_indices": [2.434, 5.141, 5.141], "birefringence": 2.707, "reflectance_below_the_gap": 0.399, "electronic_polarisability_Å3_per_formula_unit": 10.5, "electronic_permittivity_tensor": [[26.4, 0, 0], [0, 26.4, 0], [0, 0, 5.93]], "born_charges_e": [{"site": "Cr", "mean": -1.09, "tensor": [[-1.53, 0, 0], [0, -1.53, 0], [0, 0, -0.22]]}, {"site": "S", "mean": 0.55, "tensor": [[0.76, 0, 0], [0, 0.76, 0], [0, 0, 0.11]]}]}, "ground_state": {"method": "r²SCAN+rVV10", "program": "dft", "energy_above_hull_meV_per_atom": 179, "magnetic_order": "antiferromagnetic"}, "notes_on_the_results": {"notes": ["Those differ slightly, which adds to the error of any difference between the runs, and can by itself fail a check.", "The field's first k-mesh was too coarse, so HSE06's response is from a finer one.", "Where the gap without exact exchange is narrow or closed, as it is here, HSE06's electronic permittivity can be far off.", "The remaining notes are on the crystal's structure and ground state.", "Another structure of this formula, one from the Materials Project in space group P-3m1, lies 58 meV per atom below the crystal.", "A non-collinear magnetic order, of which none was calculated, is likely to be lower.", "In its magnetic order, a distortion strains the crystal by up to 0.4%, which is averaged out in the structure that is given."]}, "run_times": {"this_property": ["HSE06 single point (24 atoms, 24 k-points, spin-polarised): 78 s on 16 vCPUs (Intel Xeon).", "HSE06 DFPT permittivity and Born charges with their ground state (24 atoms, 24 k-points, spin-polarised): 2.7 h on 32 vCPUs (Intel Xeon).", "PBEsol+U single point, 12 runs (24 atoms, spin-polarised): from 14 s (18 k-points, light settings) to 41 s (24 k-points) on 4 vCPUs (Intel Xeon), summing to 5.2 min.", "PBEsol+U single point (24 atoms, 100 k-points, spin-polarised): 16 s on 16 vCPUs (Intel Xeon).", "PBEsol+U search for the lowest filling of the orbitals, 2 runs (24 atoms, 8 k-points, spin-polarised, light settings): 23 to 29 s each on 4 vCPUs (Intel Xeon).", "PBEsol+U single point with band energies, 3 runs (24 atoms, 100 k-points, spin-polarised): from 8 s (bands at 20 k-points) to 49 s (bands at 88 k-points) on 16 vCPUs, summing to 89 s.", "HSE06 DFPT permittivity and Born charges with their ground state (24 atoms, 108 k-points, further k-points of its own for the field's response, spin-polarised): 58 min on 32 vCPUs (Intel Xeon).", "Together these used 118 vCPU-hours."]}}